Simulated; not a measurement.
{"formula": "Cu2HgSiS4", "space_group": "I-42m", "property": "band gap", "method": {"name": "HSE06, without phonons or spin–orbit coupling, but for the values that name the coupling", "program": "dft", "known_error": "In our tests on 80 compounds of Cu or Ag, HSE06 missed the measured gap by 0.35 eV on average, and was usually too narrow."}, "notes": ["The change that spin–orbit coupling makes to the gap is from HSE06 made self-consistent with it."], "structure": {"cell": {"a": 5.467, "c": 10.276}, "sites": [["Cu", "4d", 0, 0.5, 0.25], ["Hg", "2a", 0, 0, 0], ["Si", "2b", 0, 0, 0.5], ["S", "8i", 0.2167, 0.2167, 0.3692]], "relaxed_in": "r²SCAN", "starting_structure": "a calculated one from the Alexandria database"}, "values": {"band_gap_eV": 1.56, "gap_type": "direct", "valence_top_at": "Γ", "conduction_bottom_at": "Γ", "least_direct_gap_eV": 1.56, "band_gap_with_spin_orbit_eV": 1.55, "least_direct_gap_with_spin_orbit_eV": 1.55}, "ground_state": {"method": "r²SCAN", "program": "dft", "energy_above_hull_meV_per_atom": 0, "band_gap_eV": 0.7, "band_gap_with_spin_orbit_eV": 0.66, "magnetic_order": "none"}, "run_times": {"this_property": ["HSE06 single point with band energies (8 atoms, 5×5×5 k-mesh, bands at 2 k-points): 29 s on 16 vCPUs (AMD EPYC).", "HSE06 single point (8 atoms, 3×3×3 k-mesh): 8 s on 16 vCPUs (AMD EPYC).", "HSE06+SOC single point (8 atoms, 3×3×3 k-mesh): 41 s on 16 vCPUs (AMD EPYC).", "Together these used 21 vCPU-minutes."]}}